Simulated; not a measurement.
{"formula": "K6MnS4", "space_group": "P6_3mc", "property": "dielectric response", "method": {"name": "r²SCAN+rVV10 finite displacements for the vibrations and the Born charges, by forces and Berry phases, and HSE06 perturbation theory for the electronic permittivity, at 0 K, in its magnetic order", "program": "dft", "known_error": "In our tests of this method on magnetic insulators in which HSE06 gave a value, most of them with a U, the electronic permittivity was typically 5% from the measured one (12 crystals, whose mean errors reached 10%), and the static one typically 7% (15, many measured at room temperature, whose mean errors reached 21%)."}, "notes": ["Perturbation theory here doesn't take r²SCAN with spin, so the electronic permittivity is HSE06's, on the same structure.", "The indices and the reflectance, at normal incidence, hold well below the gap and above the vibrations, and the polarisability is by Clausius and Mossotti's relation. A single permittivity is a mean over directions, and the single index and the reflectance follow from the mean electronic permittivity. The principal indices are listed lowest first, and the birefringence is their spread.", "Tensors have x along a and y in the plane of a and b, and a Born tensor is that of the atom at its site's listed position, with a row for each direction of the field. An element's sites are numbered in the structure's order.", "The listed frequencies are harmonic, at Γ and transverse, with each degenerate set given once. Stability away from Γ wasn't calculated.", "The static permittivity is for a cell that keeps its shape, so it leaves out any part from a piezoelectric strain.", "The remaining notes are on the crystal's structure and ground state.", "Without a U, the gap in r²SCAN+rVV10 of a compound with moments on an open d shell can be several times too narrow.", "r²SCAN+rVV10 can choose the wrong magnetic order, or give one to a crystal that really has none."], "values": {"static_permittivity": 6.46, "electronic_permittivity": 3.25, "ionic_permittivity": 3.21, "refractive_index": 1.8, "principal_refractive_indices": [1.799, 1.799, 1.812], "birefringence": 0.014, "reflectance_below_the_gap": 0.082, "electronic_polarisability_Å3_per_formula_unit": 32.4, "static_permittivity_tensor": [[6.35, 0, 0], [0, 6.35, 0], [0, 0, 6.68]], "electronic_permittivity_tensor": [[3.24, 0, 0], [0, 3.24, 0], [0, 0, 3.28]], "born_charges_e": [{"site": "K1", "mean": 1.05, "tensor": [[1.01, 0.1, -0.06], [0.1, 1.13, 0.03], [-0.12, 0.07, 1.0]]}, {"site": "K2", "mean": 1.04, "tensor": [[1.12, -0.23, -0.12], [-0.23, 0.86, 0.07], [-0.08, 0.04, 1.13]]}, {"site": "Mn", "mean": 1.53, "tensor": [[1.52, 0, 0], [0, 1.52, 0], [0, 0, 1.53]]}, {"site": "S1", "mean": -1.92, "tensor": [[-1.62, 0, 0], [0, -1.62, 0], [0, 0, -2.51]]}, {"site": "S2", "mean": -1.95, "tensor": [[-2.12, 0.15, -0.23], [0.15, -1.94, 0.13], [-0.19, 0.11, -1.8]]}], "infrared_active_frequencies_cm-1": [75, 94, 102, 117, 120, 127, 129, 137, 147, 159, 161, 183, 187, 196, 255, 264, 266], "permittivity_that_each_adds": [0.01, 0.06, 0.14, 0.09, 0.03, 0.03, 0.32, 0.1, 0.11, 0.24, 0.0, 0.9, 0.58, 0.08, 0.17, 0.34, 0.01], "other_optical_frequencies_cm-1": [67, 85, 85, 89, 97, 97, 98, 106, 107, 109, 111, 125, 128, 151, 155, 161, 170, 184, 186, 190, 195, 205, 253, 257, 269], "highest_polar_longitudinal_frequency_cm-1": 296}, "structure": {"cell": {"a": 9.815, "c": 7.583}, "sites": [["K", "6c", 0.1467, 0.8533, 0], ["K", "6c", 0.4717, 0.5283, 0.3199], ["Mn", "2b", "1/3", "2/3", 0.704], ["S", "2b", "1/3", "2/3", 0.0272], ["S", "6c", 0.196, 0.804, 0.6048]], "relaxed_in": "r²SCAN+rVV10", "starting_structure": "a measured one from the Crystallography Open Database"}, "ground_state": {"method": "r²SCAN+rVV10", "program": "dft", "energy_above_hull_meV_per_atom": 0, "magnetic_order": "antiferromagnetic"}, "notes_on_the_results": {"notes": ["Of the 3.21 that the ions add to the mean permittivity, 0.90 comes from the vibration at 183 cm⁻¹ (kinetic energy 76% S and 21% K), 0.58 from that at 187 cm⁻¹ (73% S and 19% K) and 0.34 from that at 264 cm⁻¹ (63% S and 33% Mn). The lowest vibration that adds 0.1 or more is at 102 cm⁻¹ (79% K and 16% Mn), and adds 0.14. The polar vibrations' mean frequency, weighted by what each adds and taken over inverse squares, is 164 cm⁻¹. That leaves out those under 102 cm⁻¹, which together add only 0.07.", "The lowest optical vibration's kinetic energy is 76% K and 23% S, and the highest one's 96% S.", "For comparison, the crystal was relaxed again and calculated wholly in PBEsol, with a U of 3.9 eV on Mn, without dispersion forces. Its volume there is 0.2% larger. Its gap on the k-mesh is then 2.05 eV. That gives a mean electronic permittivity of 3.59 and a static one of 7.36, with the lowest vibration at 65 cm⁻¹. That relaxation, and any run in PBEsol with phonons or Berry phases, count in this record's times, but not in its values."]}, "run_times": {"this_property": ["r²SCAN+rVV10 finite-difference Γ-point phonons with their ground state (22 atoms, 36 k-points, spin-polarised): 6.0 min on 16 vCPUs (AMD EPYC).", "r²SCAN+rVV10 single point with Berry-phase polarisation, 17 runs (22 atoms, 36 k-points, spin-polarised): 13 to 42 s each on 16 vCPUs, summing to 6.6 min.", "HSE06 single point (22 atoms, 12 k-points, spin-polarised): 66 s on 16 vCPUs (AMD EPYC).", "HSE06 DFPT permittivity and Born charges with their ground state (22 atoms, 12 k-points, further k-points of its own for the field's response, spin-polarised): 5.1 min on 32 vCPUs (AMD EPYC).", "PBEsol+U single point (22 atoms, 3×3×3 k-mesh, spin-polarised): 29 s on 4 vCPUs (AMD EPYC).", "PBEsol+U single point (22 atoms, 80 k-points, spin-polarised): 17 s on 16 vCPUs (AMD EPYC).", "PBEsol+U relaxation (22 atoms, 3×3×3 k-mesh, spin-polarised, 4 steps): 16 s on 16 vCPUs (AMD EPYC).", "PBEsol+U single point with band energies, 2 runs (22 atoms, 80 k-points, spin-polarised): 27 s (bands at 16 k-points) and 43 s (bands at 51 k-points) on 16 vCPUs (AMD EPYC).", "PBEsol+U DFPT Γ-point phonons, permittivity and Born charges with their ground state (22 atoms, 36 k-points, further k-points of its own for the field's response, spin-polarised): 3.3 min on 16 vCPUs (AMD EPYC).", "Together these used 7.8 vCPU-hours."]}}